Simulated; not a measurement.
{"formula": "MnSbTe4", "space_group": "C2/m", "property": "one free layer's structure and bands, and the energy to peel it off the crystal", "method": {"name": "r²SCAN+rVV10", "program": "dft", "known_error": "Layers with moments or a Hubbard U are all but untested against measurement, and in our tests of r²SCAN+rVV10 on others its exfoliation energies lay within the wide scatter of measurements for three crystals and 35% under the one measurement for a fourth, and of gapless layers only graphene has been compared, whose work function it put 0.3 eV too low."}, "notes": ["Energies are for each Å² that the layer has in the crystal.", "The layer's values leave out spin–orbit coupling.", "The free layer keeps the order of spins that it has within the crystal, and no other was tried.", "r²SCAN can give a metal moments that the real one lacks, so the layer's may be false, and so may the bands that it has with them.", "The shortest contact between the crystal's layers is Te–Te.", "The layer was relaxed with about 14 Å of vacuum between its images, keeping its symmetry, and wasn't tested for distortions or unstable vibrations. Its cell is converged to about 0.3% by its stress, with any steps made between relaxations in fixed cells.", "The space group and the ground state are the bulk crystal's, as are the sizes of the errors in the later notes, though their warnings about the method hold for the layer too.", "The remaining notes are on the crystal's structure and ground state.", "r²SCAN+rVV10 can give a metal moments that are too large, or that the real one lacks, and can choose the wrong order."], "caution": "Some of these results are doubtful; see the notes after them.", "values": {"exfoliation_energy_meV_per_Å2": 20.6, "exfoliation_energy_meV_per_atom": 101, "exfoliation_energy_from_a_better_stacking_meV_per_Å2": 22.4, "layer_band_gap_eV": 0.0, "layer_states_at_fermi_level_per_eV_per_atom": 0.49, "layer_work_function_eV": 5.05, "layer_magnetic_order": "ferromagnetic", "layer_net_moment_μB_per_formula_unit": 2.69, "layer_thickness_between_outermost_nuclei_Å": 3.41, "layer_strain_when_freed_percent": {"least": -3.6, "greatest": -2.7}, "layer_spacing_in_the_crystal_Å": 5.94, "shortest_contact_between_layers_Å": 3.4}, "structure": {"free_layer": {"layer_group_in_its_standard_setting": "p2/m11", "cell": {"a": 3.939, "b": 6.986, "gamma": 90.0}, "columns": ["element", "x", "y", "height_Å", "moment_within_its_sphere_μB"], "atoms": [["Mn", 0.0, 0.0, 0.0, 3.48], ["Sb", 0.5, 0.5, 0.0, 0.0], ["Te", 0.0, 0.2983, -1.706, -0.11], ["Te", 0.5, 0.8567, -1.601, -0.17], ["Te", 0.5, 0.1433, 1.601, -0.17], ["Te", 0.0, 0.7017, 1.706, -0.11]], "relaxed_in": "r²SCAN+rVV10"}, "bulk_crystal": {"cell": {"a": 13.778, "b": 4.046, "c": 7.244, "beta": 120.49}, "sites": [["Mn", "2a", 0, 0, 0], ["Sb", "2d", 0, 0.5, 0.5], ["Te", "4i", 0.1412, 0, 0.8335], ["Te", "4i", 0.3699, 0, 0.7279]], "relaxed_in": "r²SCAN+rVV10", "starting_structure": "a calculated one from the Alexandria database"}}, "ground_state": {"method": "r²SCAN+rVV10", "program": "dft", "energy_above_hull_meV_per_atom": 59, "magnetic_order": "ferromagnetic"}, "notes_on_the_results": {"notes": ["By an estimate from runs of rigid layers, the crystal would gain 1.7 meV/Å² by sliding its layers to another stacking."]}, "run_times": {"this_property": ["r²SCAN+rVV10 single point, 12 runs (6 atoms, spin-polarised): from 17 s (112 k-points, cell with vacuum) to 62 s (1,232 k-points) on 16 vCPUs (AMD EPYC), summing to 10 min.", "r²SCAN+rVV10 relaxation in a fixed cell, 5 runs (6 atoms, 112 k-points, spin-polarised, cell with vacuum): from 21 s to 25 s (both of those: 5 steps) on 16 vCPUs (AMD EPYC), summing to 1.9 min.", "r²SCAN+rVV10 single point with band energies (6 atoms, 112 k-points, bands at 148 k-points, spin-polarised, cell with vacuum): 27 s on 16 vCPUs (AMD EPYC).", "Together these used 3.4 vCPU-hours."]}}